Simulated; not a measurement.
{"material": "amorphous Ta₄₃Hf₃₆Si₂₁ oxide", "family": "amorphous high-κ oxides", "design": {"base": "Ta", "second": "Hf", "second_percent": 36, "third": "Si", "third_percent": 21, "fourth": null, "fourth_percent": 0, "nitrogen": 0}, "nominal_atomic_percent": {"Hf": 11.2, "O": 68.9, "Si": 6.53, "Ta": 13.37}, "method": "One cell of this glass, which learned potentials quenched from the melt and DFT then relaxed. One cell's values scatter about the glass's. Springs kept the hot anions from pairing. So fast a quench leaves more disorder than a real glass has, and the composition may really crystallise or unmix. VASP then calculated the cells in r²SCAN+rVV10 at one k-point, without spin. A cell counts as relaxed if no force is over 0.15 eV/Å. A learned potential proposes how the ions follow a strain or a field, and directions in which it slides are pinned. That can leave one cell's modulus a fifth too high. The moduli are Voigt's averages, an upper bound. Neighbours are counted within 1.32 times the cation's usual distance to its three nearest anions, and their means are over the cations. The mean bond length averages each kind of bond's median. The formation energy is from the elements' crystals and molecules, whose runs had their own cutoff and k-meshes, with no correction. The electrons' responses are plain r²SCAN's. The spectrum is of independent electrons on a finer mesh, with the empty bands raised by HSE06's shift. Tauc's line is fitted where α is 30,000 to 200,000 per cm, and no gap is given where it ends well below the cells' lowest transitions. The index is at 633 nm, from ε∞ in a finite field, with that spectrum's dispersion.", "check_against_measurements": {"summary": "Against measurements on dense films and bulk glasses of oxides and oxynitrides, this method's mean error, and its root-mean-square error in a change, were: density 1% low and 5% (45 cases); Young's modulus 18% low and 21% (29 cases); index 1% high and 3% (34 cases); dielectric constant κ 3% low and 37% (76 cases); Tauc gap 13% low and 23% (31 cases, and 1 with no value). Over amorphous materials of all sorts, they were 1% high and 2% for 50 bond lengths, and 1% high and 13% for 53 coordination numbers. No formation energy or thermal conductivity was compared.", "properties": {"density": {"bar": "met", "least_change_taken_as_resolved": "12%"}, "Young's modulus": {"bar": "missed, with an error in a change of 21% (23% among films), against a bar of 11% and 64% for predicting no change", "least_change_taken_as_resolved": "26%"}, "refractive index": {"bar": "missed, with an error in a change of 4.1% among films, against a bar of 3.5% and 19% for predicting no change", "least_change_taken_as_resolved": "7%"}, "dielectric constant κ": {"bar": "missed, with an error in a change of 37% (45% among films), against a bar of 15% and 90% for predicting no change", "least_change_taken_as_resolved": "57%"}, "Tauc gap": {"bar": "missed, with an error in a change of 23%, against a bar of 9% and 39% for predicting no change", "least_change_taken_as_resolved": "26%"}, "mean bond length": {"bar": "missed, with an error in a change of 2.7% among films, against a bar of 2% and 22% for predicting no change", "least_change_taken_as_resolved": "4%"}, "mean coordination number": {"bar": "missed, with an error in a change of 13% (15% among films), against a bar of 10% and 69% for predicting no change", "least_change_taken_as_resolved": "17%"}}}, "atoms_in_the_cell": {"Hf": 12, "O": 71, "Si": 6, "Ta": 14}, "density_g_per_cm3": 7.396, "youngs_modulus_gpa": 101.054, "mean_coordination": 5.625, "mean_bond_length_angstrom": 1.977, "formation_energy_ev_per_atom": -3.251, "bulk_modulus_gpa": 85.28, "shear_modulus_gpa": 38.792, "failures": [], "structure_from_the_learned_potential": {"cubic_cell_side_angstrom": 11.067, "positions_angstrom": {"Hf": [[5.461, 4.793, 5.228], [10.93, 0.159, 1.812], [4.451, 1.539, 4.355], [1.503, 6.665, 3.752], [8.311, 5.515, 9.769], [10.842, 2.787, 8.088], [7.578, 1.316, 1.81], [6.741, 10.023, 6.155], [9.266, 11.008, 8.175], [3.646, 5.255, 0.443], [3.909, 7.777, 6.016], [5.51, 9.817, 3.083]], "O": [[1.383, 2.275, 9.173], [7.003, 3.242, 1.619], [8.15, 8.524, 6.228], [5.178, 5.417, 2.018], [3.748, 10.713, 3.802], [9.172, 4.776, 2.365], [7.315, 9.71, 4.062], [2.451, 8.965, 6.922], [8.862, 8.416, 0.803], [3.752, 4.416, 6.432], [2.756, 3.582, 1.573], [6.277, 1.489, 11.04], [4.846, 9.622, 9.747], [2.004, 6.644, 5.882], [9.998, 9.948, 3.168], [10.971, 5.737, 4.688], [8.633, 2.093, 7.017], [6.451, 6.405, 8.957], [5.56, 2.242, 8.711], [4.874, 3.371, 3.986], [10.963, 4.169, 0.27], [6.738, 10.176, 0.866], [7.385, 3.686, 9.794], [7.174, 0.112, 7.807], [1.518, 10.355, 2.489], [2.942, 6.468, 2.122], [0.885, 3.212, 5.988], [2.228, 4.702, 4.077], [8.754, 6.952, 8.44], [5.106, 9.2, 5.214], [6.5, 3.639, 6.429], [5.799, 0.821, 2.839], [5.922, 0.974, 5.777], [1.234, 6.924, 10.929], [8.981, 0.013, 0.999], [1.025, 1.516, 0.802], [10.929, 1.285, 4.037], [8.449, 9.985, 9.732], [0.391, 3.642, 2.752], [1.254, 4.651, 8.006], [10.8, 8.377, 5.485], [4.393, 6.914, 10.738], [2.205, 4.522, 10.321], [0.209, 7.345, 2.407], [4.248, 6.406, 4.363], [1.465, 10.541, 5.075], [3.585, 1.215, 10.704], [5.708, 6.525, 6.309], [3.171, 1.422, 6.011], [10.966, 1.135, 6.697], [7.467, 5.959, 0.481], [9.537, 2.244, 1.627], [9.28, 3.494, 4.904], [8.164, 1.321, 3.738], [10.803, 9.71, 7.991], [9.97, 6.422, 10.624], [5.327, 7.947, 2.491], [9.924, 1.443, 9.183], [7.084, 5.263, 3.908], [2.37, 2.085, 3.736], [4.227, 10.133, 1.366], [2.582, 8.394, 4.099], [0.548, 7.003, 8.388], [4.856, 3.849, 10.752], [8.372, 5.78, 6.135], [8.879, 7.263, 3.818], [6.125, 8.654, 7.659], [8.874, 10.815, 5.836], [3.811, 7.175, 8.022], [0.106, 9.659, 0.454], [9.987, 4.481, 8.921]], "Si": [[6.025, 2.899, 10.152], [2.291, 9.971, 3.802], [1.966, 3.487, 3.005], [8.273, 9.809, 0.242], [10.276, 3.679, 1.641], [4.434, 6.683, 2.782]], "Ta": [[4.963, 10.945, 11.042], [1.403, 1.319, 5.448], [7.136, 4.984, 1.997], [1.985, 4.748, 6.284], [6.711, 1.982, 7.24], [9.169, 5.348, 4.494], [5.058, 7.728, 9.191], [0.512, 5.56, 9.757], [10.768, 7.875, 0.699], [2.164, 2.469, 10.834], [9.195, 8.966, 4.465], [0.7, 8.402, 7.138], [9.368, 1.566, 5.074], [7.4, 7.069, 7.193]]}}, "structure_relaxed_by_dft": {"cubic_cell_side_angstrom": 11.032, "positions_angstrom": {"Hf": [[5.418, 4.764, 5.223], [10.891, 0.188, 1.787], [4.445, 1.537, 4.331], [1.5, 6.678, 3.755], [8.281, 5.503, 9.745], [10.779, 2.773, 8.059], [7.55, 1.308, 1.78], [6.716, 9.997, 6.13], [9.272, 10.958, 8.13], [3.581, 5.27, 0.448], [3.937, 7.759, 6.025], [5.488, 9.77, 3.086]], "O": [[1.365, 2.245, 9.13], [6.984, 3.231, 1.6], [8.122, 8.497, 6.208], [5.138, 5.386, 2.003], [3.732, 10.695, 3.796], [9.144, 4.775, 2.368], [7.31, 9.677, 4.043], [2.52, 8.979, 6.916], [8.841, 8.377, 0.816], [3.68, 4.424, 6.387], [2.729, 3.599, 1.559], [6.24, 1.485, 11.006], [4.8, 9.589, 9.693], [2.001, 6.683, 5.885], [9.98, 9.929, 3.153], [10.984, 5.674, 4.774], [8.627, 2.09, 6.992], [6.44, 6.399, 8.937], [5.491, 2.214, 8.681], [4.854, 3.373, 3.946], [10.931, 4.159, 0.263], [6.723, 10.137, 0.828], [7.314, 3.677, 9.736], [7.169, 0.104, 7.783], [1.505, 10.344, 2.479], [2.922, 6.475, 2.129], [0.845, 3.188, 5.962], [2.234, 4.71, 4.063], [8.75, 6.939, 8.416], [5.105, 9.171, 5.157], [6.471, 3.625, 6.425], [5.784, 0.805, 2.817], [5.912, 0.978, 5.757], [1.264, 6.867, 10.92], [8.963, 0.008, 0.973], [1.037, 1.541, 0.812], [10.907, 1.286, 4.021], [8.455, 9.906, 9.673], [0.385, 3.656, 2.762], [1.175, 4.626, 7.967], [10.788, 8.348, 5.457], [4.378, 6.913, 10.73], [2.197, 4.502, 10.241], [0.202, 7.326, 2.421], [4.241, 6.396, 4.36], [1.452, 10.495, 5.076], [3.574, 1.199, 10.662], [5.695, 6.474, 6.309], [3.177, 1.432, 5.989], [10.931, 1.106, 6.701], [7.441, 5.943, 0.489], [9.515, 2.234, 1.629], [9.242, 3.477, 4.868], [8.134, 1.303, 3.713], [10.825, 9.68, 7.949], [9.943, 6.406, 10.596], [5.356, 7.901, 2.481], [9.874, 1.431, 9.176], [7.057, 5.244, 3.924], [2.369, 2.088, 3.727], [4.209, 10.07, 1.378], [2.6, 8.379, 4.078], [0.589, 7.002, 8.374], [4.774, 3.824, 10.717], [8.362, 5.745, 6.139], [8.872, 7.22, 3.809], [6.041, 8.616, 7.588], [8.864, 10.76, 5.822], [3.77, 7.089, 8.012], [0.124, 9.632, 0.431], [9.92, 4.459, 8.906]], "Si": [[5.957, 2.89, 10.12], [2.279, 9.95, 3.789], [1.962, 3.489, 2.998], [8.259, 9.761, 0.223], [10.245, 3.679, 1.642], [4.425, 6.663, 2.776]], "Ta": [[4.942, 10.889, 11.009], [1.4, 1.314, 5.442], [7.1, 4.974, 2.008], [1.906, 4.765, 6.233], [6.689, 1.97, 7.243], [9.16, 5.339, 4.487], [5.014, 7.697, 9.163], [0.508, 5.53, 9.716], [10.755, 7.852, 0.696], [2.176, 2.47, 10.775], [9.177, 8.945, 4.451], [0.768, 8.377, 7.098], [9.335, 1.557, 5.053], [7.382, 7.043, 7.175]]}}, "run_times": ["melt and quench on the learned potential PET-MAD-S 1.6 (with VASP's single points, to correct its pressure), 6 runs (96 to 103 atoms): 8,028 to 10,809 s each on 4 vCPUs (AMD EPYC).", "r²SCAN+rVV10 relaxation in VASP, 6 runs (96 to 103 atoms): 424 to 1,534 s each on 16 vCPUs (AMD EPYC, Intel Xeon).", "r²SCAN response to a field in VASP, 4 runs (96 to 103 atoms): 1,162 to 3,221 s each on 16 vCPUs (AMD EPYC, Intel Xeon).", "r²SCAN+rVV10 force constants in VASP, 4 runs (96 to 103 atoms): 691 to 1,196 s each on 16 vCPUs (AMD EPYC, Intel Xeon).", "r²SCAN+rVV10 elastic constants in VASP, 6 runs (96 to 103 atoms): 841 to 1,343 s each on 16 vCPUs (AMD EPYC, Intel Xeon).", "HSE06 levels in VASP, 4 runs (96 to 103 atoms): 211 to 496 s each on 16 vCPUs (AMD EPYC, Intel Xeon).", "r²SCAN optical spectrum in VASP, 4 runs (96 to 103 atoms): 709 to 957 s each on 16 vCPUs (AMD EPYC, Intel Xeon).", "r²SCAN response to a field in VASP (again, by damped steps, as the Born charges had missed their sum rule), 2 runs (96 to 103 atoms): 1,661 to 2,785 s each on 16 vCPUs (Intel Xeon)."]}